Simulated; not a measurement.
{"formula": "Ru2Sn3", "space_group": "P-4c2", "property": "surface energy and work function", "of": {"face": "(0 0 1)", "termination": "half a plane of RuSn2, with Ru at 1.26 Å beneath it as cut"}, "method": {"name": "r²SCAN on a slab", "program": "dft", "known_error": "In our r²SCAN tests, work functions were 0.2 eV too low on average and up to 0.7 (37 faces of 16 crystals), and five elements' mean surface energies within 21% of measurement; compounds' are untested."}, "notes": ["The surface stress is rough: in our test on one face of a metal, it went from 0.8 to 1.9 N/m with the mesh and the thickness.", "The cut leaves half of one plane on each side, and a face that ends in a whole plane can have very different values.", "The cut breaks 26.1 Ru–Sn (2.58 to 3.37 Å) and 5.2 Sn–Sn (3.15 Å) bonds per nm², for the two new faces together.", "The slab is bare and stoichiometric. A learned potential (PET-OMat) chose its cut and starting positions, from which r²SCAN relaxed it. A reconstruction may have been missed, and no other thickness was tried.", "The values leave out spin–orbit coupling."], "caution": "The crystal's structure or ground state is in some doubt; see the notes after the results.", "values": {"surface_energy_J_per_m2": 1.6, "work_function_eV": 4.49, "tensile_surface_stress_averaged_over_directions_N_per_m": 0.7, "outer_atoms_move_out_from_slab_middle_A": {"Ru": -0.63, "Sn": -0.05}}, "structure": {"cell": {"a": 6.196, "c": 9.973}, "sites": [["Ru", "2a", 0, 0, 0.25], ["Ru", "2d", 0.5, 0.5, 0], ["Ru", "4i", 0, 0.5, 0.1238], ["Sn", "4e", 0.3205, 0.3205, 0.25], ["Sn", "8j", 0.1582, 0.2782, 0.9159]], "relaxed_in": "r²SCAN", "starting_structure": "a measured one from the Crystallography Open Database", "slab": {"atoms": 80, "thickness_A": 19.9, "surface_cell": {"a": 8.76, "b": 8.76, "gamma": 90.0}}}, "ground_state": {"method": "r²SCAN", "program": "dft", "energy_above_hull_meV_per_atom": 0, "magnetic_order": "none"}, "notes_on_the_results": {"notes": ["Another cut of this face gives 1.68 J/m², as the mean of its two sides.", "Another cut of this face gives 1.6 J/m².", "The remaining notes are on the crystal's structure and ground state.", "The ground state's bands, in r²SCAN, touch or overlap only slightly, and that functional can close a real gap.", "Spin–orbit coupling takes the ground state's density of states at the Fermi level from 0.04 to 0.00 per eV per atom."]}, "run_times": {"this_property": ["The learned potential PET-OMat, first guess at the structure, which DFT may not use (20 atoms): 15 s on 4 vCPUs (AMD EPYC).", "The learned potential PET-OMat, screening and relaxations of candidate slabs, 4 runs: from 62 s (at most 112 atoms, 1 face) to 3.1 min (at most 112 atoms, 12 faces) on 16 vCPUs (Intel Xeon), summing to 6.9 min.", "r²SCAN relaxation in a fixed cell, 7 runs (cell with vacuum): from 1.9 min (40 atoms, 24 k-points, 7 steps) to 9.3 min (80 atoms, 12 k-points, 12 steps) on 16 vCPUs (AMD EPYC), summing to 27 min.", "r²SCAN single point, 12 runs: from 36 s (20 atoms, 567 k-points) to 4.3 min (80 atoms, 30 k-points, cell with vacuum) on 16 vCPUs (AMD EPYC), summing to 25 min.", "Together these used 16 vCPU-hours.", "These runs were for 7 cuts of its faces together."]}}